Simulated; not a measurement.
{"material": "amorphous Ta₆₀Nb₃₃Zr₇ oxide", "nominal_atomic_percent": {"Nb": 9.52, "O": 71.14, "Ta": 17.32, "Zr": 2.02}, "how_its_cells_were_made": "The learned potential PET-MAD-S 1.6 cooled 6 melts of about 102 atoms (starting temperature 4000 to 4500 K) at 87 to 99 K/ps, with its pressure corrected to DFT's, to 45% of their starting temperature, and then to 300 K in a few ps. VASP, in r²SCAN+rVV10 without spin, then relaxed each glass's atoms and volume at 0 K. Springs kept the hot anions from pairing. So fast a quench leaves more disorder than a real glass has, and the composition may really crystallise or unmix.", "cell": "Number 1 of 6. One cell's values scatter about the glass's.", "atoms_in_the_cell": {"Nb": 9, "O": 69, "Ta": 17, "Zr": 2}, "structure": {"method": "A learned potential's quench, last relaxed in r²SCAN+rVV10 by our DFT code.", "cubic_cell_side_angstrom": 11.149, "positions_angstrom": {"Nb": [[8.5, 3.96, 7.47], [10.31, 9.72, 2.71], [3.75, 4.66, 5.71], [0.92, 7.81, 4.95], [0.03, 1.72, 1.83], [6.71, 2.66, 4.82], [4.46, 8.2, 5.54], [2.87, 7.17, 10.24], [10.23, 1.73, 4.92]], "O": [[4.39, 5.13, 7.65], [8.36, 1.72, 4.53], [4.45, 11.14, 10.59], [0.61, 2.7, 5.56], [4.46, 4.76, 2.56], [1.66, 2.25, 2.41], [8.71, 1.85, 1.81], [6.61, 6.35, 1.12], [5.41, 2.34, 3.23], [2.51, 8.85, 5.38], [5.27, 7.44, 3.76], [5.48, 4.21, 5.24], [5.95, 4.96, 9.73], [4.6, 7.31, 9.46], [10.13, 7.99, 2.07], [5.73, 1.05, 5.25], [9.61, 2.45, 8.47], [10.92, 0.56, 3.57], [2.45, 11.11, 6.76], [1.98, 4.65, 6.92], [8.91, 6.85, 10.97], [2.03, 7.69, 8.74], [10.85, 9.1, 4.44], [1.38, 10.22, 8.98], [8.21, 9.72, 0.36], [9.18, 9.64, 8.29], [11.03, 5.38, 10.44], [3.74, 9.76, 2.63], [3.43, 6.46, 5.37], [3.86, 0.99, 1.89], [0.98, 9.81, 1.69], [6.34, 11.1, 2.38], [7.61, 0.72, 8.44], [1.82, 7.62, 3.24], [3.41, 1.15, 4.38], [6.93, 0.87, 10.97], [1.13, 3.17, 9.1], [3.91, 7.34, 1.11], [2.79, 5.32, 10.09], [1.39, 7.02, 0.72], [10.63, 2.88, 0.35], [10.49, 4.82, 7.8], [10.08, 0.6, 6.43], [7.22, 2.81, 6.69], [5.81, 7.39, 6.6], [9.53, 3.72, 5.79], [3.48, 3.16, 0.86], [0.25, 5.99, 5.07], [7.61, 4.05, 3.57], [1.52, 0.84, 0.15], [3.91, 8.83, 7.35], [8.67, 4.46, 9.49], [7.35, 5.36, 7.34], [0.58, 8.3, 6.77], [10.43, 3.02, 3.16], [2.42, 9.11, 11.0], [8.62, 10.29, 2.93], [7.74, 4.0, 0.71], [2.84, 3.84, 4.29], [3.77, 2.3, 9.57], [4.91, 9.92, 4.9], [7.28, 7.05, 9.28], [5.0, 0.41, 7.8], [6.58, 9.52, 9.4], [10.44, 0.25, 9.8], [10.31, 0.01, 1.12], [9.96, 5.33, 1.84], [3.63, 2.74, 6.82], [10.67, 8.65, 10.64]], "Ta": [[5.13, 6.42, 2.23], [4.79, 0.11, 3.43], [0.59, 10.23, 10.72], [3.61, 2.9, 2.75], [7.9, 0.19, 1.3], [2.08, 9.29, 7.46], [3.34, 1.39, 0.03], [5.77, 6.39, 8.24], [0.23, 4.48, 6.19], [7.45, 5.46, 10.68], [8.83, 3.79, 2.22], [6.01, 0.07, 9.4], [3.95, 0.99, 6.33], [9.41, 0.37, 8.23], [2.51, 8.65, 1.8], [10.63, 3.69, 9.75], [10.65, 6.7, 0.68]], "Zr": [[8.48, 8.64, 9.89], [3.0, 3.88, 8.72]]}}, "density": {"method": "The volume that VASP's r²SCAN+rVV10 gave after the learned potential's quench.", "known_error": "It was 4% from the measured density (root mean square) in 45 oxide glasses and dense films.", "g_per_cm3": 6.23}, "thermal_conductivity": {"method": "Calculated by the harmonic theory of Allen and Feldman, in r²SCAN+rVV10 without spin, by our plane-wave PAW DFT code. That relaxed the cell's atoms again at its volume, to 0.003 eV/Å, and found its force constants by perturbation theory, at 500 eV and Γ. They were interpolated to 4×4×4 wavevectors, with the long-ranged forces of the Born charges. A mode's diffusivity sums its couplings to the others by the heat flux, and we gave that sum's delta function a Gaussian's standard deviation of 1.2 meV, which is four spacings of the lower half of the modes. The modes have Bose–Einstein statistics, and the structure is frozen at every temperature. Anharmonicity, the long free paths of sound waves, any electrons' heat and a film's interfaces are left out.", "known_error": "It usually reads low, and it failed its check on films. For about 55 bulk oxide glasses at room temperature, it gave a median 0.8 of the measured value, and 0.65 to 1.1 for eight in ten. About a quarter of those were measured as diffusivities, which we multiplied by our own heat capacities. For 19 oxide and nitride films the median was 0.8 too, but that range was 0.5 to 1.6, and it predicted the changes between one laboratory's films no better than assuming none. In–Zn and In–Ga–Zn oxides read 0.45 to 0.75, and no oxide of Hf or Zr could be checked. Other temperatures are nearly unchecked, and the cold values can be much lower still, as Si₃N₄'s was at 100 K.", "at_300_k_w_per_m_k": 0.684, "along_x_y_and_z_at_300_k_w_per_m_k": [0.644, 0.678, 0.729], "by_temperature_w_per_m_k": {"100 K": 0.34, "150 K": 0.467, "200 K": 0.561, "250 K": 0.631, "300 K": 0.684, "400 K": 0.754, "500 K": 0.796, "600 K": 0.822}}, "dielectric_response": {"method": "Perturbation theory in r²SCAN+rVV10 by our DFT code, on a shifted 2×2×2 mesh, with the ions' part from the harmonic modes at Γ. One soft mode can dominate that part in a cell.", "known_error": "These weren't themselves checked against measurements. In 356 oxide cells both constants were a median 2% above those of a method in VASP, whose static constant erred by about 25% against measured oxides. That one was 1.6 to 1.8 times too high for five of nine films with much La or Zr, and only 0.4 to 0.6 of the four highest measured constants, those of Nb₂O₅, SrTa₂O₆, LaLuO₃ and a bismuth borate.", "electronic_dielectric_constant": 4.4, "static_dielectric_constant": 21.7, "mean_born_charges_e": {"Nb": 6.4, "O": -2.56, "Ta": 6.34, "Zr": 5.53}}, "run_times": ["r²SCAN+rVV10 relaxation, perturbation theory with a field and Allen–Feldman sums in our DFT code (97 atoms): 515 s on 16 vCPUs (AMD EPYC)."]}